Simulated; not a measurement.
{"formula": "VFeGaC", "space_group": "P-3m1", "property": "electric field gradients and quadrupole couplings", "method": {"name": "r²SCAN", "program": "dft", "known_error": "In our tests on 74 crystals, none a known magnet or with a U, 83 quadrupole couplings lay typically 10% from the measured ones, but small ones can be far off, and in four salts with nearly degenerate d orbitals Fe's Mössbauer splittings were mostly 1.6 to 3 times too large."}, "notes": ["The gradients are for atoms at rest. Vzz is the tensor's principal value of largest size. A coupling is the size of eQVzz/h, for the isotope's tabulated quadrupole moment Q (Stone, IAEA, INDC(NDS)-0833, 2021). A site's number counts its element's sites in the structure's order.", "The remaining notes are on the crystal's structure and ground state.", "r²SCAN puts the magnetic metals Cr, Fe and Co too low in energy beside many of their compounds, so one that has been made can seem unstable, most of all where that element is among its competing phases.", "r²SCAN can give a metal moments that are too large, or that the real one lacks, and can choose the wrong order."], "caution": "Some of these results are doubtful; see the notes after them.", "structure": {"cell": {"a": 2.889, "c": 12.434}, "sites": [["V", "2d", "1/3", "2/3", 0.0896], ["Fe", "2d", "1/3", "2/3", 0.4187], ["Ga", "2d", "1/3", "2/3", 0.742], ["C", "1a", 0, 0, 0], ["C", "1b", 0, 0, 0.5]], "relaxed_in": "r²SCAN", "starting_structure": "a calculated one from the Open Quantum Materials Database"}, "values": {"sites": {"V": {"Vzz_1e21_V_per_m2": 1.15, "asymmetry": 0.04, "isotope": "51V", "quadrupole_coupling_size_MHz": 1.44, "highest_NQR_line_MHz": 0.309}, "Fe": {"Vzz_1e21_V_per_m2": -2.9, "asymmetry": 0.63}, "Ga": {"Vzz_1e21_V_per_m2": -10.8, "asymmetry": 0.05, "Vzz_axis": "along c", "isotope": "69Ga", "quadrupole_coupling_size_MHz": 44.7, "highest_NQR_line_MHz": 22.4}, "C1": {"Vzz_1e21_V_per_m2": 0.19, "asymmetry": 0.03}, "C2": {"Vzz_1e21_V_per_m2": -0.43, "asymmetry": 0.81}}}, "ground_state": {"method": "r²SCAN", "program": "dft", "energy_above_hull_meV_per_atom": 129, "magnetic_order": "antiferromagnetic"}, "notes_on_the_results": {"notes": ["Among the atoms of Ga, Vzz lies along 2 different directions.", "By Löwdin's projections, Ga's p orbital along the axis of Vzz holds 1.00 electrons, and the two across it 0.69 each on average. These counts move charge from anions to cations, so they compare only between sites with like neighbours, and to about 0.03 electron. In our tests such counts followed large changes of a gradient, but not always those of about 10%.", "At V, Fe, C1 and C2, a coarser mesh of k-points may change the gradient by up to a quarter, or by 0.04 × 10²¹ V/m² where it is small.", "The gradients are those of the magnetic state, whose order, uneven filling of the orbitals or slight distortion can give a site a gradient or an asymmetry that the structure's symmetry forbids. Where it makes a site's atoms differ, the largest is given. Vzz runs from +0.80 to +1.15 at V, from −2.90 to −1.79 at Fe, from +0.15 to +0.19 at C1 and from −0.43 to +0.38 at C2. An NQR line leaves out the hyperfine field of that order, which would split it.", "Where the asymmetry is near 1, Vzz's sign and axis say little.", "The remaining notes are on the crystal's structure and ground state.", "In its magnetic order, a distortion shifts atoms by up to 0.03 Å, which is averaged out in the structure that is given."]}, "run_times": {"this_property": ["r²SCAN single point with electric field gradients, 2 runs (32 atoms, spin-polarised): 2.0 min (144 k-points) and 4.4 min (280 k-points) on 16 vCPUs.", "r²SCAN single point (32 atoms, 400 k-points, spin-polarised): 7.2 min on 16 vCPUs (Intel Xeon).", "Together these used 3.6 vCPU-hours."]}}